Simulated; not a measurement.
{"formula": "YSc4Rh2", "space_group": "P2_1/m", "property": "Bader charges", "method": {"name": "r²SCAN, with Bader's analysis of the density", "program": "our DFT code", "known_error": "In our tests on over 100 crystals, our DFT code's and VASP's mean charges of an element differed by 0.01 e in the median, and by about 0.3 e at most, in perchlorates, where our DFT code's match a calculation with all the electrons."}, "notes": ["Sites are numbered by element in the order of the structure's list, and are given only where an element's atoms differ by 0.05 e or more.", "A Bader charge is not an oxidation state: in a salt it's usually smaller, and in an alloy it also counts how the atoms share the space.", "Our own script averages the atoms' charges, and gives any maximum of the density on a bond between two like atoms of a non-metal or metalloid to those atoms.", "Electrons between the atoms, as in an electride, count as an atom's unless the density has a maximum there."], "caution": "The crystal's structure or ground state is in some doubt; see the notes after the results.", "structure": {"cell": {"a": 7.289, "b": 5.949, "c": 7.685, "beta": 112.94}, "sites": [["Y", "2e", 0.0123, 0.25, 0.1595], ["Sc", "2e", 0.3882, 0.25, 0.0145], ["Sc", "2e", 0.661, 0.25, 0.7398], ["Sc", "4f", 0.242, 0.4997, 0.5868], ["Rh", "2e", 0.0136, 0.25, 0.7278], ["Rh", "2e", 0.4222, 0.25, 0.372]], "relaxed_in": "r²SCAN", "starting_structure": "a calculated one from the Alexandria database"}, "values": {"mean_charges_e": {"Y": 1.42, "Sc": 1.13, "Rh": -2.98}, "charges_of_unlike_sites_e": {"Sc1": 1.02, "Sc2": 1.07, "Sc3": 1.22, "Rh1": -3.2, "Rh2": -2.75}, "mean_basin_volumes_Å3": {"Y": 18.9, "Sc": 15.5, "Rh": 36.1}}, "ground_state": {"method": "r²SCAN", "program": "our DFT code", "energy_above_hull_meV_per_atom": 90, "magnetic_order": "ferromagnetic", "kind_of_order_is_decided_in_this_method": false}, "notes_on_the_results": {"notes": ["The remaining notes are on the crystal's structure and ground state.", "The magnetic order is undecided, since the lowest states are too close to rank with confidence. DFT often gives a metal weak moments that the real one lacks, so this one's may not be real."]}, "run_times": {"this_property": ["Our DFT code, r²SCAN single point with Bader charges (14 atoms, 294 k-points, spin-polarised): 88 s on 16 vCPUs (AMD EPYC)."]}}